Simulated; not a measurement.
{"material": "amorphous AlN", "defect": "Cl in place of N", "method": "These results are calculated by density functional theory, in the hybrid HSE06 unless a key names another functional. The film is modelled by 6 periodic cells, with no surface, which were chosen from 12 for a low energy and a wide gap. First the learned potential PET-MAD-S 1.6 quenched them from the melt at about 100 K/ps, with springs to keep hot anions from pairing. r²SCAN then aged each by keeping whichever of over 100 local disturbances lowered it, and r²SCAN+rVV10 relaxed it to zero stress. Plain r²SCAN then relaxed its atoms once more. Each site is a random N atom of a cell. The film only relaxes about the defect, and isn't melted or annealed with it, so an impurity that was there during growth may be bonded otherwise. Our plane-wave PAW DFT code relaxed each charge at fixed volume and spin, first in r²SCAN (500 eV) from distorted starts and from the neighbouring charges' structures, and then in HSE06 (450 eV) from the best of those, at the k-point (¼, ¼, ¼), with Γ too for the band edges. Spin–orbit coupling and zero-point motion are left out. Charged cells have Kumagai and Oba's correction, and vertical levels that of Gake et al., both in our own code, with the film's dielectric constants from perturbation theory in r²SCAN, at Γ in one to three of its cells.", "known_error": "In our tests, mostly on vacancies, H and main-group guests in oxides and nitrides, a site's thermodynamic level in HSE06 moved by 0.05 eV in VASP at the same structures (root mean square), by 0.2 in a cell four times as large, and by 0.2 with 60% more starts, which moved a mean of six sites by 0.1. Most hardly moved, and a few by 1 eV or more. Those starts moved HSE06's vertical levels by 0.4 eV, and formation energies in both HSE06 and r²SCAN by 0.2, apart from two sites in Si₃N₄. Where we compared them, HSE06's gaps of such cells lay from about 1.5 eV under measured ones (SiO₂ and AlN) to about 1 over (Nb₂O₅), so whether a level near an edge is in a real film's gap isn't settled.", "check_against_measurements": "We found no measured level of an identified defect in an amorphous nitride. In HSE06, eleven vertical levels in amorphous oxides were 0.9 eV from measured absorption, photoemission and detrapping energies (root mean square), which misses our bar of 0.6, though an absorption also has the attraction that these leave out. The error in a change was 1.2 eV, against 2.1 for predicting none. HSE06's thermodynamic levels in two silicate glasses failed against redox potentials in melts: under 80% of pairs were in order, and changes were worse than predicting none. A melt compensates each charge and these cells don't, and the errors follow the defect's charge, by about 1 eV for each unit.", "definitions": "A level is the Fermi level at which two relaxed charges are equal in energy, whatever barrier lies between them. A vertical level keeps the atoms of its first charge, and has no attraction between electron and hole. Each method's edges are its own highest filled and lowest empty levels of the same cell with nothing added. They can be tail states, and they and the film's own traps can lie on the miscoordinated atoms that a fast quench leaves. U is the level at which a charge gains an electron less that at which it loses one. It is given only at sites where every carrier is on or beside the defect, so its mean needn't be the difference of the mean levels. A carrier counts as spread if under about half of it lies in a sphere of 15 atoms' volume. So small a cell can't hold a shallow, hydrogen-like state. A state with no unpaired electron is spin-restricted. Each method has its own state of each charge, which is the lowest that it found, except that one with a spread carrier has to be 0.7 eV lower to count, and one with a carrier trapped elsewhere 0.5 eV. Charges that weren't tried can be lower, as the film itself can trap further carriers. A bond is any contact within 0.45 Å of the covalent radii's sum that no third atom bridges at over 80°. Formation energies have the Fermi level at the method's own valence edge, and exchange atoms with Cl₂ molecules and N₂ molecules. They leave out what the glass itself gained, where undoing the defect shows a gain. An atom's spin or share is that in its Voronoi cell.", "charges_tried": ["+2", "+1", "0", "−1"], "site": "6 of 6", "place_angstrom": [7.3, 5.74, 7.82], "bonds_of_the_N_that_was_there_in_r2scan": "Al at 1.84, Al at 1.85, Al at 1.93, Al at 1.98 Å", "the_host_cells_atoms_by_number_of_bonds_in_r2scan": {"Al": {"4": 51, "5": 3}, "N": {"3": 1, "4": 49, "5": 4}}, "structure_before_relaxing_made_from_the_r2scan_host": {"lattice_angstrom": [[10.345, -0.01, -0.03], [-0.01, 10.449, 0.136], [-0.03, 0.136, 10.866]], "positions_angstrom": {"Al1": [2.64, 5.75, 8.43], "Al2": [3.62, 6.28, 2.15], "Al3": [2.04, 7.48, 6.22], "Al4": [5.3, 8.12, 1.53], "Al5": [7.94, 7.96, 10.66], "Al6": [5.84, 3.14, 5.08], "Al7": [6.92, 2.48, 2.46], "Al8": [7.65, 4.36, 9.12], "Al9": [6.53, 1.86, 7.75], "Al10": [9.34, 6.82, 5.36], "Al11": [10.36, 9.59, 3.05], "Al12": [4.44, 0.67, 1.73], "Al13": [5.62, 0.11, 3.79], "Al14": [2.45, 4.37, 10.92], "Al15": [2.85, 9.92, 7.93], "Al16": [1.67, 7.42, 3.79], "Al17": [7.8, 7.5, 7.73], "Al18": [8.33, 1.03, 4.96], "Al19": [0.64, 2.03, 5.98], "Al20": [1.8, 2.66, 8.92], "Al21": [5.23, 5.73, 10.55], "Al22": [6.14, 2.59, 10.86], "Al23": [9.36, 6.73, 2.47], "Al24": [0.4, 8.05, 8.86], "Al25": [0.54, 1.56, 3.34], "Al26": [3.15, 2.39, 3.88], "Al27": [5.68, 9.65, 6.61], "Al28": [4.69, 4.04, 8.49], "Al29": [10.06, 10.11, 10.99], "Al30": [8.53, 9.84, 7.49], "Al31": [0.27, 9.4, 5.95], "Al32": [2.78, 9.32, 10.89], "Al33": [9.11, 4.09, 4.35], "Al34": [3.48, 5.15, 5.01], "Al35": [10.17, 5.59, 10.41], "Al36": [7.68, 0.61, 10.3], "Al37": [5.56, 6.44, 7.21], "Al38": [9.65, 2.34, 0.02], "Al39": [3.6, 1.76, 6.74], "Al40": [4.8, 7.65, 4.52], "Al41": [7.97, 4.5, 6.61], "Al42": [4.19, 0.7, 9.64], "Al43": [6.62, 5.7, 3.8], "Al44": [1.18, 4.6, 2.5], "Al45": [5.08, 8.02, 9.23], "Al46": [2.92, 10.09, 4.82], "Al47": [0.63, 4.9, 7.14], "Al48": [1.4, 7.38, 0.96], "Al49": [4.95, 3.97, 2.18], "Al50": [7.71, 8.61, 4.57], "Al51": [1.81, 1.55, 1.06], "Al52": [8.36, 4.76, 1.29], "Al53": [7.67, 10.29, 2.05], "Al54": [9.46, 1.95, 8.0], "N55": [5.98, 4.13, 9.87], "N56": [0.46, 7.91, 2.46], "N57": [3.27, 7.87, 1.24], "N58": [9.7, 2.33, 4.52], "N59": [6.03, 7.5, 10.78], "N60": [3.22, 0.49, 0.4], "N61": [3.07, 8.22, 4.76], "N62": [5.84, 9.87, 2.08], "N63": [0.7, 6.13, 8.79], "N64": [7.28, 4.28, 4.94], "N65": [0.55, 7.65, 5.19], "N66": [1.05, 10.38, 4.45], "N67": [7.84, 1.72, 0.98], "N68": [8.13, 6.94, 3.87], "N69": [2.37, 2.3, 5.52], "N70": [3.87, 0.68, 3.49], "N71": [0.99, 8.83, 10.5], "N72": [4.44, 6.21, 8.76], "N73": [2.98, 4.07, 9.14], "N74": [9.6, 5.1, 5.93], "N75": [1.31, 5.5, 0.75], "N76": [8.6, 8.37, 6.25], "N77": [0.31, 0.53, 1.61], "N78": [4.03, 4.94, 0.94], "N79": [1.45, 8.81, 7.45], "N80": [6.04, 1.22, 9.56], "N81": [8.82, 8.44, 8.93], "N82": [5.07, 6.1, 5.5], "N83": [7.96, 3.04, 7.82], "N84": [8.89, 6.48, 0.65], "N85": [5.23, 2.29, 1.53], "N86": [1.81, 2.74, 2.59], "N87": [3.94, 10.38, 6.47], "N88": [1.17, 2.86, 10.68], "N89": [6.04, 8.19, 7.69], "N90": [8.58, 10.01, 3.69], "N91": [6.69, 1.64, 4.13], "N92": [2.9, 1.29, 8.42], "N93": [3.86, 9.33, 9.39], "N94": [2.34, 5.64, 6.58], "N95": [5.27, 6.83, 2.89], "N96": [5.13, 2.9, 6.97], "N97": [8.31, 9.46, 0.56], "N98": [9.69, 4.82, 2.73], "N99": [4.41, 3.75, 4.01], "N100": [9.81, 0.56, 6.61], "N101": [7.1, 0.41, 6.77], "N102": [9.38, 1.06, 9.64], "N103": [6.82, 4.38, 2.23], "N104": [5.96, 9.05, 4.88], "N105": [8.92, 4.17, 10.49], "N106": [0.53, 3.06, 7.61], "N107": [2.39, 5.72, 3.46], "Cl108": [7.3, 5.74, 7.82]}}, "gap_in_hse06_ev": 3.47, "gap_in_r2scan_ev": 2.75, "levels": [{"charges": "+2/+1", "above_valence_edge_in_hse06_ev": 2.16, "below_conduction_edge_in_hse06_ev": 1.31, "above_valence_edge_in_r2scan_ev": 1.56, "notes_on_hse06": ["Here a carrier lies mainly on the film's atoms beyond the defect's first neighbours at charge +1, in a trap that the film has anyway or that the defect made."]}, {"charges": "+1/0", "above_valence_edge_in_hse06_ev": 1.63, "below_conduction_edge_in_hse06_ev": 1.84, "above_valence_edge_in_r2scan_ev": 1.16, "notes_on_hse06": ["Here a carrier lies mainly on the film's atoms beyond the defect's first neighbours at charge +1, in a trap that the film has anyway or that the defect made."]}, {"charges": "0/−1", "above_valence_edge_in_hse06_ev": 2.95, "below_conduction_edge_in_hse06_ev": 0.52, "above_valence_edge_in_r2scan_ev": 2.31, "notes_on_hse06": ["Here a carrier lies mainly on the film's atoms beyond the defect's first neighbours at charge −1, in a trap that the film has anyway or that the defect made."]}, {"charges": "+2/0", "above_valence_edge_in_hse06_ev": 1.89, "below_conduction_edge_in_hse06_ev": 1.58, "above_valence_edge_in_r2scan_ev": 1.36}], "states_in_hse06": [{"charge": "+2", "unpaired_electrons": 0, "lowest_of_the_charges_tried_at_fermi_levels": "below 1.89 eV", "formation_energy_in_hse06_ev": 0.04, "formation_energy_in_r2scan_ev": 1.28, "correction_included_in_hse06_ev": 0.98, "bonds_of_the_added_Cl": "Al at 2.16, Al at 2.28, Al at 2.30 Å", "unpaired_electrons_tried_in_either_method": [0], "starts": {"HSE06": 1, "r²SCAN": 11}, "largest_force_ev_per_angstrom": 0.01, "relaxed_positions_of_atoms_that_moved_over_0.15_angstrom": {"Al8": [7.78, 3.9, 9.42], "Al17": [7.67, 7.87, 7.63], "Al30": [8.65, 9.98, 7.52], "Al37": [5.05, 6.65, 7.09], "Al38": [9.76, 2.17, 0.19], "Al41": [8.13, 4.23, 6.57], "N89": [5.89, 8.19, 7.63], "N105": [9.04, 4.04, 10.67], "Cl108": [7.49, 5.77, 8.12]}}, {"charge": "+1", "unpaired_electrons": 1, "carriers": "some trapped elsewhere in the film", "formation_energy_in_hse06_ev": 2.2, "formation_energy_in_r2scan_ev": 2.84, "correction_included_in_hse06_ev": 0.39, "bonds_of_the_added_Cl": "Al at 2.18, Al at 2.24, Al at 2.65, Al at 2.66 Å", "atoms_with_most_spin": [{"atom": "Al37", "spin": 0.28, "from_the_added_atom_angstrom": 3.3, "bonds": "N at 1.77, N at 1.88, N at 1.92 Å"}, {"atom": "Al41", "spin": 0.25, "from_the_added_atom_angstrom": 2.7, "bonds": "N at 1.80, N at 1.86, N at 1.88, Cl at 2.65 Å"}], "other_minima": [{"uncorrected_energy_over_this_in_hse06_ev": 0.83, "unpaired_electrons": 1, "carriers": "on or beside the defect"}, {"uncorrected_energy_over_this_in_hse06_ev": 0.96, "unpaired_electrons": 1}], "unpaired_electrons_tried_in_either_method": [1], "starts": {"HSE06": 4, "r²SCAN": 17}, "largest_force_ev_per_angstrom": 0.016, "relaxed_positions_of_atoms_that_moved_over_0.15_angstrom": {"Al5": [7.75, 7.8, 10.97], "Al8": [7.8, 3.91, 9.49], "Al11": [10.33, 9.73, 2.89], "Al17": [7.86, 7.86, 7.72], "Al22": [6.0, 2.52, 10.91], "Al24": [0.55, 7.98, 8.75], "Al29": [9.75, 9.73, 10.31], "Al30": [8.68, 10.04, 7.43], "Al38": [9.77, 2.06, 0.25], "Al52": [8.43, 4.69, 1.46], "N67": [7.7, 1.61, 0.98], "N74": [9.48, 5.17, 6.09], "N77": [0.19, 0.82, 1.65], "N81": [9.06, 8.73, 8.81], "N97": [8.21, 9.39, 0.48], "N98": [9.74, 4.87, 2.87], "N105": [9.06, 3.96, 10.78], "Cl108": [8.19, 6.01, 8.84]}}, {"charge": "0", "unpaired_electrons": 0, "carriers": "on or beside the defect", "lowest_of_the_charges_tried_at_fermi_levels": "above 1.89 eV and below 2.95 eV", "formation_energy_in_hse06_ev": 3.82, "formation_energy_in_r2scan_ev": 4.0, "bonds_of_the_added_Cl": "Al at 2.17, Al at 2.23, Al at 2.45, Al at 2.67 Å", "shortest_new_or_shortened_unbridged_contacts_between_the_films_cations": ["Al37–Al41 at 2.78 Å"], "other_minima": [{"uncorrected_energy_over_this_in_hse06_ev": -0.19, "unpaired_electrons": 0, "carriers": "some trapped elsewhere in the film"}], "unpaired_electrons_tried_in_either_method": [0, 2], "starts": {"HSE06": 2, "r²SCAN": 31}, "largest_force_ev_per_angstrom": 0.023, "relaxed_positions_of_atoms_that_moved_over_0.15_angstrom": {"Al8": [7.81, 3.93, 9.47], "Al17": [7.8, 7.68, 7.63], "Al37": [5.62, 6.4, 7.05], "Al38": [9.79, 2.17, 0.22], "Al41": [7.74, 4.65, 6.68], "Al52": [8.42, 4.74, 1.44], "N63": [0.83, 6.14, 8.85], "N74": [9.48, 5.16, 6.09], "N77": [0.25, 0.65, 1.52], "N81": [8.86, 8.59, 8.9], "N98": [9.72, 4.87, 2.88], "N105": [9.06, 4.0, 10.79], "Cl108": [8.36, 5.95, 8.92]}}, {"charge": "−1", "unpaired_electrons": 1, "carriers": "some trapped elsewhere in the film", "lowest_of_the_charges_tried_at_fermi_levels": "above 2.95 eV", "formation_energy_in_hse06_ev": 6.77, "formation_energy_in_r2scan_ev": 6.31, "correction_included_in_hse06_ev": 0.15, "bonds_of_the_added_Cl": "Al at 2.19, Al at 2.30, Al at 2.56 Å", "shortest_new_or_shortened_unbridged_contacts_between_the_films_cations": ["Al37–Al41 at 2.70 Å"], "atoms_with_most_spin": [{"atom": "Al17", "spin": 0.22, "from_the_added_atom_angstrom": 2.3, "bonds": "N at 1.85, N at 1.90, N at 1.92, Cl at 2.30 Å"}, {"atom": "Al28", "spin": 0.14, "from_the_added_atom_angstrom": 4.0, "bonds": "N at 1.89, N at 1.93, N at 1.96, N at 2.23, Al at 2.68 Å"}], "trapped_pairs": [{"what": "a pair of electrons", "mainly_on": [{"atom": "Al37", "share": 0.2, "from_the_added_atom_angstrom": 3.4, "bonds": "N at 1.82, N at 1.97, N at 2.03, Al at 2.68, Al at 2.70 Å"}, {"atom": "Al41", "share": 0.19, "from_the_added_atom_angstrom": 2.9, "bonds": "N at 1.84, N at 1.91, N at 2.00, Al at 2.70 Å"}]}], "other_minima": [{"uncorrected_energy_over_this_in_hse06_ev": 0.11, "unpaired_electrons": 1}, {"uncorrected_energy_over_this_in_hse06_ev": 0.32, "unpaired_electrons": 1}, {"uncorrected_energy_over_this_in_hse06_ev": 1.02, "unpaired_electrons": 1}], "unpaired_electrons_tried_in_either_method": [1], "starts": {"HSE06": 4, "r²SCAN": 19}, "largest_force_ev_per_angstrom": 0.049, "relaxed_positions_of_atoms_that_moved_over_0.15_angstrom": {"Al1": [2.79, 5.65, 8.37], "Al4": [5.1, 8.14, 1.55], "Al5": [7.62, 7.73, 11.12], "Al8": [7.83, 4.01, 9.53], "Al10": [9.28, 6.82, 5.51], "Al11": [10.28, 9.71, 2.9], "Al14": [2.7, 4.38, 10.92], "Al17": [7.92, 7.7, 7.63], "Al20": [1.97, 2.71, 8.88], "Al22": [5.96, 2.55, 10.87], "Al23": [9.34, 6.72, 2.73], "Al24": [0.56, 7.86, 8.78], "Al28": [4.99, 4.13, 8.35], "Al29": [9.66, 9.63, 10.23], "Al30": [8.7, 10.0, 7.42], "Al33": [9.08, 4.09, 4.56], "Al35": [10.63, 4.77, 10.36], "Al36": [7.5, 0.55, 10.26], "Al37": [5.69, 6.41, 7.12], "Al38": [9.45, 1.9, 0.41], "Al41": [7.75, 4.69, 6.77], "Al43": [6.55, 5.71, 3.95], "Al48": [1.25, 7.31, 0.95], "Al51": [1.74, 1.68, 1.05], "Al52": [8.45, 4.71, 1.55], "Al53": [7.54, 10.2, 1.97], "N59": [5.85, 7.5, 10.84], "N63": [0.91, 5.93, 8.84], "N67": [7.62, 1.53, 0.99], "N68": [8.06, 6.91, 4.07], "N73": [3.27, 4.02, 9.11], "N74": [9.51, 5.1, 6.14], "N76": [8.73, 8.61, 6.15], "N77": [0.14, 0.87, 1.68], "N79": [1.56, 8.69, 7.4], "N81": [9.12, 8.68, 8.72], "N83": [8.0, 3.1, 7.96], "N84": [8.62, 6.46, 1.12], "N85": [5.08, 2.31, 1.55], "N88": [1.32, 3.06, 10.6], "N90": [8.49, 10.02, 3.56], "N97": [8.12, 9.34, 0.42], "N98": [9.76, 4.83, 2.98], "N100": [10.06, 0.61, 6.79], "N102": [9.23, 1.01, 9.66], "N103": [6.85, 4.26, 2.36], "N105": [9.05, 3.86, 10.9], "Cl108": [8.33, 6.13, 9.25]}}]}